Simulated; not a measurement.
{"formula": "Sr12Au6N", "space_group": "R-3", "property": "plasma frequency and Fermi velocity", "method": {"name": "r²SCAN", "program": "The DFT code and BoltzTraP2 26.3.1", "known_error": "In our tests on 28 metals, its plasma frequencies missed the measured ones by 13% in the median and were mostly too high, most of all in the magnets Fe and FeSn, at 1.7 and 2.6 times the measured."}, "notes": ["BoltzTraP2 interpolated the bands from 1156 irreducible k-points. The sums over the Fermi surface are at 300 K, without spin–orbit coupling. The plasma frequency is Drude's, unscreened. All electrons are taken to have one mean free path λ, which isn't calculated. Correlations that make electrons heavier are left out."], "values": {"plasma_frequency_eV": 1.79, "rms_fermi_velocity_1e5_m_per_s": 2.81, "resistivity_times_mean_free_path_1e-16_ohm_m2": 45.9, "lowest_plasma_frequency_eV": 1.64, "highest_plasma_frequency_eV": 2.05, "resistivity_times_mean_free_path_along_best_axis_1e-16_ohm_m2": 36.2, "resistivity_times_mean_free_path_along_worst_axis_1e-16_ohm_m2": 53.0}, "structure": {"cell": {"a": 13.507, "c": 12.724}, "sites": [["Sr", "18f", 0.0303, 0.2188, 0.3956], ["Sr", "18f", 0.0434, 0.1835, 0.8873], ["Au", "18f", 0.053, 0.2728, 0.6487], ["N", "3a", 0, 0, 0]], "relaxed_in": "r²SCAN", "starting_structure": "a calculated one from the Alexandria database"}, "ground_state": {"method": "r²SCAN", "program": "dft", "energy_above_hull_meV_per_atom": 39, "magnetic_order": "none"}, "notes_on_the_results": {"notes": ["The plasma frequency is 1.64 eV in the ab plane and 2.05 along c, with a root mean square of 1.79. On their own k-mesh, these sums have 0.55 states per eV and atom at the Fermi level.", "The resistivity times λ is 53.0 × 10⁻¹⁶ Ω m² in the ab plane and 36.2 along c, with a harmonic mean of 45.9."]}, "run_times": {"this_property": ["r²SCAN single point with band energies, 9 runs (19 atoms, 81 k-points): from 32 s (bands at 26 k-points) to 4.2 min (bands at 1,156 k-points) on 16 vCPUs (Intel Xeon), summing to 19 min.", "BoltzTraP2, band interpolation and Boltzmann transport, 5 runs (19 atoms, 7 bands): from 3 s (26 irreducible k-points) to 9 s (1,156 irreducible k-points) on 4 vCPUs (AMD EPYC), summing to 23 s.", "Together these used 5.0 vCPU-hours."]}}